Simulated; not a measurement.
{"formula": "Mn3VS8", "space_group": "P6_3mc", "property": "magnetic ground state among collinear orders", "method": {"name": "r²SCAN", "program": "dft", "known_error": "On metals of V to Ni other than oxides and halides in our tests, it told rightly whether a magnet has a net moment or is an antiferromagnet in 82 of 96, made strong magnets' net moments 14% too large on average, and gave moments to 13 of 22 that have no magnetic order. Its competing phases and elements may have used any of our builds. Put on one zero, their energies agreed within 0.13 meV per atom in nine of ten, but about one magnetic run in fifty ended in another state."}, "notes": ["The moments are spins alone, and a site's is that within a sphere whose radius is about 0.4 of its atom's shortest bond.", "A label such as S1 counts that element's sites, in the structure's order.", "The polarisation is averaged over about 0.1 eV.", "Without a U, r²SCAN can turn an insulating sulfide or selenide with moments into a metal, as r²SCAN did GaV₄S₈ in our tests, though most such metals had no gap in HSE06 either.", "r²SCAN can give a metal moments that are too large, or that the real one lacks, and can choose the wrong order."], "caution": "Some of these results are doubtful; see the notes after them.", "structure": {"cell": {"a": 6.82, "c": 10.769}, "sites": [["Mn", "6c", 0.1695, 0.8305, 0], ["V", "2b", "1/3", "2/3", 0.2713], ["S", "2a", 0, 0, 0.1163], ["S", "2b", "1/3", "2/3", 0.8802], ["S", "6c", 0.1635, 0.8365, 0.3779], ["S", "6c", 0.4907, 0.5093, 0.1256]], "relaxed_in": "r²SCAN", "starting_structure": "a calculated one from the Alexandria database"}, "values": {"magnetic_order": "ferromagnetic", "kind_of_order_is_decided_in_this_method": true, "net_moment_μB_per_formula_unit": 10.0, "magnetisation_T": 0.54, "site_moments_μB": {"Mn": 3.11, "V": 1.26, "S1": -0.13, "S2": -0.14, "S3": -0.15, "S4": -0.16}, "spin_polarisation_at_fermi_level_percent": 100, "whole_band_gap_of_the_insulating_spin_eV": 0.63, "list_of_orders": [{"order": "parallel spins", "energy_meV_per_magnetic_atom": 0}, {"order": "spins opposed in none of the Mn–Mn pairs at 3.35 Å, 2/3 at 3.47 Å and none of the Mn–V pairs at 3.50 Å", "energy_meV_per_magnetic_atom": 26}, {"order": "spins opposed in none of the Mn–Mn pairs at 3.35 Å, 2/3 at 3.47 Å and all of the Mn–V pairs at 3.50 Å (0.8 μB on V)", "energy_meV_per_magnetic_atom": 42}]}, "ground_state": {"method": "r²SCAN", "program": "dft", "energy_above_hull_meV_per_atom": 70}, "notes_on_the_results": {"notes": ["By their coarse meshes of k-points, the list's energies can be several meV off.", "This is the lowest state found from ten collinear starts. The list's distances and energies, per Mn or V atom, are from rougher runs with fewer k-points, on the structure relaxed from parallel spins. With the two compared states relaxed and with the full k-points, the best other state lies 18.9 meV per Mn or V atom higher. The list leaves out further states, from +45 up.", "The V ions lie on a symmetry axis and, by a rough count from the net moment, may have their d level partly filled, and no run started from a Jahn–Teller distortion that alternates from ion to ion. So r²SCAN could have missed a gap that needs such a distortion, or an order of the orbitals or charges.", "It is a half-metal, with its gap in the minority spin."]}}